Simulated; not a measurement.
{"formula": "Y3Co4", "space_group": "Immm", "property": "Bader charges", "method": {"name": "r²SCAN, with Bader's analysis of the density", "program": "our DFT code", "known_error": "In our tests on over 100 crystals, our DFT code's and VASP's mean charges of an element differed by 0.01 e in the median, and by about 0.3 e at most, in perchlorates, where our DFT code's match a calculation with all the electrons."}, "notes": ["Sites are numbered by element in the order of the structure's list, and are given only where an element's atoms differ by 0.05 e or more.", "A Bader charge is not an oxidation state: in a salt it's usually smaller, and in an alloy it also counts how the atoms share the space.", "Our own script averages the atoms' charges, and gives any maximum of the density on a bond between two like atoms of a non-metal or metalloid to those atoms.", "Electrons between the atoms, as in an electride, count as an atom's unless the density has a maximum there.", "The remaining notes are on the crystal's structure and ground state.", "r²SCAN puts the magnetic metals Cr, Fe and Co too low in energy beside many of their compounds, so one that has been made can seem unstable, most of all where that element is among its competing phases.", "r²SCAN can give a metal moments that are too large, or that the real one lacks, and can choose the wrong order."], "caution": "The crystal's structure or ground state is in some doubt; see the notes after the results.", "values": {"mean_charges_e": {"Y": 1.55, "Co": -1.16}, "charges_of_unlike_sites_e": {"Y1": 1.69, "Y2": 1.48, "Co1": -0.93, "Co2": -1.4}, "mean_basin_volumes_Å3": {"Y": 16.8, "Co": 21.3}}, "structure": {"cell": {"a": 3.91, "b": 4.113, "c": 16.833}, "sites": [["Y", "2a", 0, 0, 0], ["Y", "4j", 0.5, 0, 0.1864], ["Co", "4i", 0, 0, 0.4327], ["Co", "4j", 0.5, 0, 0.3679]], "relaxed_in": "r²SCAN", "starting_structure": "a calculated one from the Alexandria database"}, "ground_state": {"method": "r²SCAN", "program": "our DFT code", "energy_above_hull_meV_per_atom": 22, "magnetic_order": "antiferromagnetic"}, "notes_on_the_results": {"notes": ["The remaining notes are on the crystal's structure and ground state.", "In its magnetic order, a distortion strains the crystal by up to 0.2% and shifts atoms by up to 0.03 Å, which is averaged out in the structure that is given."]}, "run_times": {"this_property": ["Our DFT code, r²SCAN single point with Bader charges (14 atoms, 405 k-points, spin-polarised): 86 s on 16 vCPUs (AMD EPYC)."]}}